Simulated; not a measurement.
{"formula": "C12H17MnN3", "space_group": "P-1", "property": "relaxed structure and formation energy", "method": {"name": "r²SCAN+rVV10", "program": "dft", "known_error": "On molecular and organic crystals with hydrogen in our tests, none with a Hubbard U, it put 14 formation energies 0.1 eV per atom below their measured enthalpies, and made volumes 5% too small, on average. Its competing phases and elements may have used any of our builds. Put on one zero, their energies agreed within 0.13 meV per atom in nine of ten, but about one magnetic run in fifty ended in another state."}, "notes": ["The hull is built from a list of measured and predicted phases of these elements, in the same method. Most of those were relaxed by a learned potential and then loosely by DFT, which in a few left the potential's cell as it was.", "In our tests the cohesive energies of 22 transition metals missed by 0.4 eV per atom on average, and a compound carries its elements' errors in proportion.", "The formation energy leaves out zero-point energy, which matters with so much hydrogen.", "The cohesive energy is relative to free atoms, and not to free molecules.", "An organic compound can lie far above the hull and still keep, since its bonds change only over high barriers.", "The groups are judged by their atoms' distances, and leave out bonds to metals.", "A label such as N1 counts that element's sites, in the structure's order.", "Our list of phases has no other structure of this formula, so none was compared.", "Without a U, the gap in r²SCAN+rVV10 of a compound with moments on an open d shell can be several times too narrow.", "r²SCAN+rVV10 can choose the wrong magnetic order, or give one to a crystal that really has none."], "caution": "Some of these results are doubtful; see the notes after them.", "structure": {"cell": {"a": 7.93, "b": 8.844, "c": 9.184, "alpha": 78.08, "beta": 67.36, "gamma": 82.25}, "sites": [["N", "2i", 0.0126, 0.3149, 0.2209], ["N", "2i", 0.1633, 0.6208, 0.928], ["N", "2i", 0.2887, 0.7718, 0.6684], ["H", "2i", 0.0516, 0.0607, 0.8732], ["H", "2i", 0.0967, 0.8542, 0.3882], ["H", "2i", 0.1326, 0.138, 0.3464], ["H", "2i", 0.1304, 0.3243, 0.3854], ["H", "2i", 0.1046, 0.315, 0.6469], ["H", "2i", 0.1957, 0.6744, 0.4524], ["H", "2i", 0.1974, 0.9811, 0.5573], ["H", "2i", 0.2618, 0.7801, 0.0142], ["H", "2i", 0.3144, 0.0356, 0.9967], ["H", "2i", 0.3208, 0.5831, 0.0689], ["H", "2i", 0.387, 0.8782, 0.4317], ["H", "2i", 0.4033, 0.4434, 0.6238], ["H", "2i", 0.4382, 0.9188, 0.7175], ["H", "2i", 0.4098, 0.2775, 0.1438], ["H", "2i", 0.4318, 0.2041, 0.4224], ["H", "2i", 0.4701, 0.4283, 0.2116], ["H", "2i", 0.4641, 0.7319, 0.1619], ["Mn", "2i", 0.1388, 0.3754, 0.9663], ["C", "2i", 0.048, 0.247, 0.3648], ["C", "2i", 0.1271, 0.784, 0.4892], ["C", "2i", 0.1488, 0.6963, 0.7869], ["C", "2i", 0.1618, 0.1371, 0.8356], ["C", "2i", 0.1907, 0.2701, 0.715], ["C", "2i", 0.2551, 0.8651, 0.5308], ["C", "2i", 0.2991, 0.124, 0.901], ["C", "2i", 0.3047, 0.669, 0.9701], ["C", "2i", 0.3469, 0.3392, 0.7042], ["C", "2i", 0.414, 0.2493, 0.8201], ["C", "2i", 0.453, 0.8012, 0.6911], ["C", "2i", 0.4836, 0.6847, 0.8262]], "relaxed_in": "r²SCAN+rVV10", "before_relaxation": {"source": "a measured one from the Crystallography Open Database", "space_group": "P-1", "cell": {"a": 8.249, "b": 9.005, "c": 9.182, "alpha": 77.67, "beta": 67.55, "gamma": 83.75}, "sites": [["N", "2i", 0.009, 0.3165, 0.2177], ["N", "2i", 0.162, 0.6182, 0.9284], ["N", "2i", 0.2821, 0.7714, 0.6676], ["H", "2i", 0.0722, 0.0816, 0.8657], ["H", "2i", 0.0976, 0.8453, 0.4018], ["H", "2i", 0.1111, 0.155, 0.3469], ["H", "2i", 0.1137, 0.318, 0.3809], ["H", "2i", 0.1352, 0.3083, 0.6494], ["H", "2i", 0.1787, 0.6876, 0.4578], ["H", "2i", 0.1995, 0.9619, 0.5532], ["H", "2i", 0.2651, 0.7616, 0.0079], ["H", "2i", 0.3016, 0.0562, 0.9851], ["H", "2i", 0.3198, 0.5908, 0.0539], ["H", "2i", 0.3594, 0.8793, 0.4378], ["H", "2i", 0.405, 0.4246, 0.631], ["H", "2i", 0.4285, 0.9043, 0.7152], ["H", "2i", 0.4389, 0.2772, 0.1491], ["H", "2i", 0.4593, 0.1977, 0.4093], ["H", "2i", 0.4883, 0.4082, 0.2123], ["H", "2i", 0.4942, 0.7313, 0.1581], ["Mn", "2i", 0.1327, 0.3757, 0.9607], ["C", "2i", 0.0436, 0.2494, 0.3625], ["C", "2i", 0.1246, 0.7825, 0.4901], ["C", "2i", 0.1468, 0.6951, 0.7878], ["C", "2i", 0.1652, 0.1461, 0.8343], ["C", "2i", 0.2007, 0.2726, 0.7134], ["C", "2i", 0.2497, 0.8634, 0.5293], ["C", "2i", 0.294, 0.1319, 0.9013], ["C", "2i", 0.301, 0.6666, 0.969], ["C", "2i", 0.352, 0.3384, 0.7031], ["C", "2i", 0.4086, 0.2507, 0.8209], ["C", "2i", 0.4403, 0.8035, 0.6898], ["C", "2i", 0.4714, 0.688, 0.8231]]}}, "values": {"formation_energy_eV_per_atom": -0.073, "energy_above_hull_meV_per_atom": 163, "cohesive_energy_eV_per_atom": 4.62, "band_gap_eV": 2.57, "gap_is_direct": false, "least_direct_gap_eV": 2.59, "density_g_per_cm3": 1.48, "volume_Å3_per_atom": 8.8, "magnetic_order": "antiferromagnetic", "kind_of_order_is_decided_in_this_method": true, "net_moment_μB_per_formula_unit": 0.0, "covalent_groups_of_non_metals_per_formula_unit": {"C7H12N3": 1, "C5H5": 1}, "dimensions_of_bonding": 0, "is_polar": false, "nearest_neighbours_Å": {"H–C": 1.08, "N–C": 1.33, "N–Mn": 2.14}, "neighbours": {"N1": "2 C at 1.33 and 1.45 Å (120° apart) and 1 Mn at 2.14 Å", "N2": "2 C at 1.37 and 1.46 Å (116° apart) and 2 Mn at 2.15 and 2.21 Å", "N3": "3 C (1 at 1.35, 1 at 1.45 and 1 at 1.46 Å)", "H1, H2, H3, H4, H5, H6, H7, H8, H9, H10, H11, H12, H13, H14, H15, H16 and H17": "1 C at 1.08 to 1.10 Å", "Mn": "3 N (1 at 2.14, 1 at 2.15 and 1 at 2.21 Å), 6 C at 2.35 to 2.59 Å and 1 Mn at 2.88 Å [1 more C at 2.97 Å]", "C1, C6, C8 and C11": "2 H at 1.09 to 1.10 Å (106 to 108° apart), 1 N at 1.45 to 1.46 Å and 1 C at 1.52 Å (N–C–C 109 to 113°)", "C2 and C12": "2 H at 1.09 to 1.10 Å (108° apart) and 2 C at 1.52 Å (C–C–C 109°)", "C3": "3 N (1 at 1.33, 1 at 1.35 and 1 at 1.37 Å)", "C4, C5, C7, C9 and C10": "1 H at 1.08 Å, 2 C at 1.41 to 1.42 Å (C–C–C 108°) and 1 Mn at 2.35 to 2.59 Å"}, "lowest_mixture_of_other_formulas": [{"formula": "CH4", "space_group": "I-43m", "share_of_atoms": 0.417, "formation_energy_eV_per_atom": -0.258, "structure_is_from": "the Materials Project"}, {"formula": "C", "share_of_atoms": 0.28}, {"formula": "NH3", "space_group": "P2_13", "share_of_atoms": 0.242, "formation_energy_eV_per_atom": -0.365, "structure_is_from": "the Materials Project"}, {"formula": "MnN", "space_group": "Fm-3m", "share_of_atoms": 0.061, "formation_energy_eV_per_atom": -0.664, "structure_is_from": "the Materials Project"}], "energy_above_that_mixture_meV_per_atom": 163}, "measured": ["Measured at 180 K: a = 8.249 Å, b = 9.005 Å, c = 9.182 Å, α = 77.67°, β = 67.55° and γ = 83.75° (Brinkmann et al., Dalton transactions, 2007; COD 7005296). The relaxed volume is 5.7% smaller. In the measured cell, the relaxed fractional coordinates put every atom but H within 0.12 Å of its measured place, and every H within 0.27 Å. A measured place of H is often rough, above all where it was found with X-rays, which hardly see H and put it too near the atom that it is bonded to."], "notes_on_the_results": {"notes": ["DFT reaches this structure both by itself and after a learned potential has taken the relaxation's first steps. No distortion of lower symmetry was looked for, except any that an order of spins or orbitals brings, so the crystal may be unstable against one.", "Some of its opposed spins lie within one molecule or ion, so they may only be paired there, with no long-range order.", "Its volume ends 6% smaller than in the measured structure from which it began. The calculation leaves out thermal and zero-point expansion.", "Through its 3 N, Mn shares an edge with 1 Mn. That count leaves out C.", "The strongest bonds, judged by their lengths, form separate Mn₂C₂₄N₆H₃₄ groups, and the shortest contact between those is H–H at 2.23 Å. Between atoms other than H it is C–C at 3.52 Å.", "The formation energy is relative to N₂ molecules, H₂ molecules, antiferromagnetic δ-Mn (lower in r²SCAN+rVV10 than its usual form) and graphite.", "The band gap is indirect, from the zone-boundary point k = (0.5, 0.5, 0.5) to the zone-boundary point k = (0, 0, 0.5). The least direct gap lies at the zone-boundary point k = (0.5, 0.5, 0.5). Here k is in the reciprocal axes of the conventional cell."]}, "run_times": {"relaxation_and_ground_state": ["The learned potential PET-OMat, first guess at the structure, which DFT may not use (66 atoms): 31 s on 4 vCPUs (Intel Xeon).", "r²SCAN+rVV10 single point, 23 runs (spin-polarised): from 5 s (66 atoms, 12 k-points, light settings) to 48 s (66 atoms, 12 k-points) on 16 vCPUs, summing to 6.7 min.", "r²SCAN+rVV10 relaxation, 6 runs (66 atoms, spin-polarised): from 27 s (80 k-points, 2 steps) to 3.7 min (3×3×3 k-mesh, 19 steps) on 16 vCPUs, summing to 9.5 min.", "r²SCAN+rVV10 single point with band energies, 2 runs (66 atoms, 80 k-points, spin-polarised): 3.5 min (bands at 77 k-points) and 3.8 min (bands at 59 k-points) on 16 vCPUs (Intel Xeon).", "Together these used 6.3 vCPU-hours."]}}